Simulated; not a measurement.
{"formula": "CsMgAcF6", "space_group": "Imma", "property": "spin–orbit splittings at the band edges", "method": {"name": "r²SCAN with spin–orbit coupling", "program": "dft", "known_error": "In our tests on 11 semiconductors with no atom heavier than tellurium, r²SCAN's split-off energies were typically 5% under the measured ones (in Carrier and Wei, arXiv:cond-mat/0403409), while its gaps are usually too narrow, and its spin splittings have had only one test against measurement (Sakano et al., arXiv:1205.3005)."}, "notes": ["The bands, and so the gap, were made self-consistent with spin–orbit coupling, with no atom moved.", "The crystal has an inversion, which with time reversal keeps every level twofold, so no band's spins are split.", "Coordinates of k are in the reciprocal axes of the conventional cell.", "The remaining notes are on the crystal's structure and ground state.", "The gap of a halide in r²SCAN is typically 25 to 35% too narrow, by our tests."], "values": {"r²SCAN_gap_without_the_coupling_eV": 7.02, "r²SCAN_gap_with_the_coupling_eV": 7.0, "valence_top_at": "near k = (0, 0.42, 0)", "conduction_bottom_at": "Γ", "valence_spin_splitting_meV": 0, "valence_spin_splitting_coefficient_α_eV_Å": 0, "conduction_spin_splitting_meV": 0, "conduction_spin_splitting_coefficient_α_eV_Å": 0}, "structure": {"cell": {"a": 7.559, "b": 8.336, "c": 10.303}, "sites": [["Cs", "4e", 0, 0.25, 0.5835], ["Mg", "4c", 0.25, 0.25, 0.25], ["Ac", "4a", 0, 0, 0], ["F", "4e", 0, 0.25, 0.1813], ["F", "4e", 0, 0.25, 0.8771], ["F", "16j", 0.2267, 0.079, 0.3825]], "relaxed_in": "r²SCAN", "starting_structure": "a calculated one from the Alexandria database"}, "ground_state": {"method": "r²SCAN", "program": "dft", "energy_above_hull_meV_per_atom": 77, "magnetic_order": "none"}, "notes_on_the_results": {"notes": ["Without the coupling, neither edge is a threefold level that lies clear of the other bands, so no split-off energy is given."]}, "run_times": {"this_property": ["r²SCAN+SOC single point with band energies (18 atoms, 3×3×3 k-mesh, with a search for the band edges over many further k-points): 7.1 min on 16 vCPUs (Intel Xeon)."]}}